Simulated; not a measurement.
{"formula": "GaS", "space_group": "P6_3/mmc", "property": "band gap's change with temperature", "method": {"name": "the non-adiabatic theory of Allen, Heine and Cardona, with r²SCAN's electrons and harmonic phonons from displaced atoms in a supercell", "program": "VASP 6.6.1, with our DFT code for the Born charges and the electronic permittivity; UPET 0.3.1 for the learned potentials; phonopy 4.13.0 to test the phonons; and our own scripts for the force constants, the longest polar waves and Fröhlich's estimate", "known_error": "In our tests on tetrahedral group IV, III–V and II–VI semiconductors, 12 slopes near 300 K were typically 12% off measurement, mostly too gentle, and 15 zero-point shifts 40% off (most against the values in Miglio et al., arXiv:2011.12765), mostly too large in size, but other crystals may err far more: in LiH the method missed nearly all of the gap's measured fall from 0 to 300 K."}, "notes": ["Each shift, and each change of the cell, is from the static crystal, whose atoms are at rest. A band edge's shift is positive upward in energy. The edges' wave vectors are the ground state's, and a real or warm crystal may order its valleys otherwise. Excitons, spin–orbit coupling and the phonons' anharmonicity are left out.", "Any expansion would have been doubtful here, as the learned potential that gives it has no dispersion, which layers, chains and molecules need.", "The phonons were calculated in one supercell, of 128 atoms and with one wave vector for its electrons, and interpolated to a mesh of 20×20×6, with a correction for longer polar waves.", "The vibrations are calculated without rVV10, in the cell that was relaxed with it.", "In our tests on layered HfS₂ and MoSe₂, the gap's fall from 0 to 300 K at a fixed lattice was a fifth and a half of the measured one (PMC9502516 and PMC8978178), and the expansion made both misses larger.", "Fröhlich's binding, αħω, is what the field of the polar phonons alone would give a carrier at its band edge, and is only for comparison. Its mass is the square of the mean of √m over directions and over the edge's bands, a polar phonon's energy from the edge.", "The remaining notes are on the crystal's structure and ground state.", "The gap in r²SCAN+rVV10 is typically 20 to 30% too narrow, by our tests."], "caution": "Some of these results are doubtful; see the notes after them.", "values": {"slope_at_300_K_meV_per_K": null, "zero_point_shift_meV": null, "shift_at_300_K_meV": null, "change_from_0_to_300_K_meV": null, "band_gap_at_300_K_in_r²SCAN+rVV10_eV": null, "by_vibrations_at_a_fixed_lattice": {"slope_at_300_K_meV_per_K": -0.45, "zero_point_shift_meV": -106, "shift_at_300_K_meV": -194}, "valence_edge_at_a_fixed_lattice": {"at": "Γ", "slope_at_300_K_meV_per_K": 0.11, "zero_point_shift_meV": 39, "shift_at_300_K_meV": 59}, "conduction_edge_at_a_fixed_lattice": {"at": "M", "slope_at_300_K_meV_per_K": -0.34, "zero_point_shift_meV": -67, "shift_at_300_K_meV": -136}, "frohlich_coupling": {"hole": 0.74, "electron": 0.64}, "frohlich_binding_meV": {"hole": 33, "electron": 28}, "frohlich_mass_m_e": {"hole": 0.85, "electron": 0.69}, "mean_electronic_permittivity": 5.9, "mean_static_permittivity": 8.0, "mean_polar_phonon_meV": 44, "mean_phonon_meV": 28, "rms_displacement_along_one_axis_pm": {"S": {"0 K": 5.0, "300 K": 9.8}, "Ga": {"0 K": 4.4, "300 K": 10.0}}}, "measured": ["The measured band gap is 2.59 eV, an indirect gap, at 77 K, taken here to be of the form with space group P6_3/mmc (quoted by Cardona et al., arXiv:2211.03366, 2022).", "A measured gap includes the effects of vibrations and of spin–orbit coupling, which usually narrow it, and an optical one is lower again by the exciton's binding. Where the gap is indirect, a value that isn't said to be direct or indirect may be the lowest direct gap.", "Measured: electronic permittivity 7.2 (in the basal plane, at 295 K, by far-infrared transmission, on a single crystal).", "Measured: electronic permittivity 5.3 (hexagonal, along c).", "Measured: electronic permittivity 6.54 (beta, hexagonal layered, single crystal, in the basal plane, 300 K, refractive index dispersion from transmission and reflection).", "Measured: static permittivity 8.63 (average over crystal directions)."], "structure": {"cell": {"a": 3.579, "c": 15.566}, "sites": [["Ga", "4f", "1/3", "2/3", 0.1717], ["S", "4f", "1/3", "2/3", 0.6029]], "relaxed_in": "r²SCAN+rVV10", "starting_structure": "a measured one from the Crystallography Open Database"}, "ground_state": {"method": "r²SCAN+rVV10", "program": "our DFT code", "energy_above_hull_meV_per_atom": 0, "band_gap_eV": 1.86, "magnetic_order": "none"}, "notes_on_the_results": {"notes": ["The thermal expansion is left out, since in the learned potential PET-OMAD, which relaxes the structure in place of DFT, some modes change so steeply with strain that the approximation fails by 300 K, as it does near a soft mode or in a very anharmonic crystal.", "Taken at face value it gives a mean linear coefficient of 130 × 10⁻⁶/K.", "Without the expansion there are no totals, and the values at a fixed lattice aren't those of a real crystal.", "Halving that mesh moves the shifts at 0 and 300 K by 9 and 6 meV, and the slope by 0.01 meV/K.", "In a first supercell, of 72 atoms, a phonon branch came out imaginary or nearly so between the calculated wave vectors, so the run was repeated in one of 128 atoms, whose result this is.", "In the first supercell the gap's shifts at a fixed lattice, at 0 and 300 K, were −106 and −199 meV, with a slope of −0.465 meV/K, and may be far off.", "In VASP's runs for the vibrations, the gap between the wave vectors of the ground state's edges is 1.92 eV before any shift.", "The modes that slide and bend the layers are therefore rough, and so is the slope, which they feed."]}, "run_times": {"this_property": ["Our DFT code, r²SCAN single point (8 atoms, 128 k-points): 6 s on 4 vCPUs (AMD EPYC).", "Our DFT code, r²SCAN DFPT permittivity and Born charges with their ground state (8 atoms, 128 k-points, further k-points of its own for the field's response): 23 s on 16 vCPUs (AMD EPYC).", "The learned potential PET-OMAD, relaxation, and quasi-harmonic phonons in supercells (8-atom unit cell): 2.5 min on 4 vCPUs (AMD EPYC).", "Our DFT code, r²SCAN+rVV10 single point with band energies, 3 runs (8 atoms, 98 k-points, bands at 3 k-points): 5 to 8 s each on 4 vCPUs (AMD EPYC), summing to 21 s."]}}